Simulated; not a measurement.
{"formula": "La4Pt6O19", "space_group": "I23", "property": "Bader charges", "method": {"name": "r²SCAN, with Bader's analysis of the density", "program": "our DFT code", "known_error": "In our tests on over 100 crystals, our DFT code's and VASP's mean charges of an element differed by 0.01 e in the median, and by about 0.3 e at most, in perchlorates, where our DFT code's match a calculation with all the electrons."}, "notes": ["Sites are numbered by element in the order of the structure's list, and are given only where an element's atoms differ by 0.05 e or more.", "A Bader charge is not an oxidation state: in a salt it's usually smaller, and in an alloy it also counts how the atoms share the space.", "Our own script averages the atoms' charges, and gives any maximum of the density on a bond between two like atoms of a non-metal or metalloid to those atoms.", "Electrons between the atoms, as in an electride, count as an atom's unless the density has a maximum there.", "The values leave out spin–orbit coupling.", "The remaining notes are on the crystal's structure and ground state.", "Without a U, r²SCAN can turn an insulating oxide or halide with moments into a metal.", "r²SCAN can give a metal moments that are too large, or that the real one lacks, and can choose the wrong order."], "values": {"mean_charges_e": {"La": 2.25, "Pt": 1.68, "O": -1.01}, "charges_of_unlike_sites_e": {"O1": -1.38, "O2": -1.01, "O3": -0.97}, "mean_basin_volumes_Å3": {"La": 18.5, "Pt": 11.7, "O": 12.0}}, "structure": {"cell": {"a": 9.064}, "sites": [["La", "8c", 0.1595, 0.1595, 0.1595], ["Pt", "12e", 0.1592, 0.5, 0], ["O", "2a", 0, 0, 0], ["O", "12d", 0.342, 0, 0], ["O", "24f", 0.0327, 0.2858, 0.6743]], "relaxed_in": "r²SCAN", "starting_structure": "a calculated one from the Alexandria database"}, "ground_state": {"method": "r²SCAN", "program": "our DFT code", "energy_above_hull_meV_per_atom": 0, "magnetic_order": "ferromagnetic", "kind_of_order_is_decided_in_this_method": false}, "notes_on_the_results": {"notes": ["The remaining notes are on the crystal's structure and ground state.", "The ground state's Fermi level lies about 0.2 eV below a gap of about 2.0 eV, with 2 holes between them for every 29 atoms."]}, "run_times": {"this_property": ["Our DFT code, r²SCAN single point with Bader charges (29 atoms, 256 k-points, spin-polarised): 49 s on 16 vCPUs (AMD EPYC)."]}}